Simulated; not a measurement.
{"formula": "TlTa(PO4)2", "space_group": "C2/m", "property": "band gap", "method": {"name": "HSE06, without phonons or spin–orbit coupling, but for the values that name the coupling", "program": "dft"}, "notes": ["The change that spin–orbit coupling makes to the gap is from HSE06 made self-consistent with it.", "Coordinates of k are in the reciprocal axes of the conventional cell."], "values": {"band_gap_eV": 4.6, "gap_type": "indirect", "valence_top_at": "zone-boundary point k = (1, 0, −0.5)", "conduction_bottom_at": "zone-boundary point k = (0, 0, 0.5)", "least_direct_gap_eV": 4.67, "least_direct_gap_at": "zone-boundary point k = (1, 0, −0.5)", "band_gap_with_spin_orbit_eV": 4.53, "least_direct_gap_with_spin_orbit_eV": 4.62}, "structure": {"cell": {"a": 8.645, "b": 5.238, "c": 8.365, "beta": 92.91}, "sites": [["Tl", "2a", 0, 0, 0], ["Ta", "2c", 0, 0, 0.5], ["P", "4i", 0.3561, 0, 0.7044], ["O", "4i", 0.2136, 0, 0.5826], ["O", "4i", 0.3162, 0, 0.8741], ["O", "8j", 0.0465, 0.2633, 0.341]], "relaxed_in": "r²SCAN", "starting_structure": "a calculated one from the Open Quantum Materials Database"}, "ground_state": {"method": "r²SCAN", "program": "dft", "energy_above_hull_meV_per_atom": 0, "band_gap_eV": 3.72, "band_gap_with_spin_orbit_eV": 3.64, "magnetic_order": "none"}, "notes_on_the_results": {"notes": ["The remaining notes are on the crystal's structure and ground state.", "An estimate puts this formula's other structure higher. It rests on a stored DFT result in the DFT code's r²SCAN+rVV10, shifted by a fit to the scale of the DFT code's r²SCAN. Only the shift depends on a structure that a learned potential relaxed."], "on_the_method": {"known_error": "In our tests on 35 oxides of early transition metals to which it gave over 4 eV, HSE06's gap was always wider than the measured one, mostly an edge of absorption, by 1.0 eV on average."}}, "run_times": {"this_property": ["HSE06 single point with band energies (12 atoms, 30 k-points, bands at 7 k-points): 14 s on 16 vCPUs (Intel Xeon).", "HSE06 single point (12 atoms, 24 k-points): 9 s on 16 vCPUs (Intel Xeon).", "HSE06+SOC single point (12 atoms, 24 k-points): 45 s on 16 vCPUs (Intel Xeon).", "Together these used 18 vCPU-minutes."]}}